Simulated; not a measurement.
{"formula": "Sc2O3", "space_group": "Ia-3", "property": "point defect", "of": {"defect": "interstitial Na"}, "method": {"name": "HSE06 supercell at one k-point, with the atoms relaxed from where r²SCAN left them after a search in PBEsol, and corrected for its size, with r²SCAN's changes of energy in a larger supercell of 160 atoms", "program": "VASP 6.6.1, with our DFT code for the band gap and the permittivities, and pydefect 0.10.1 for the correction", "known_error": "This sort of defect wasn't checked systematically, but donors' levels deeper than 0.1 eV were 0.3 eV from measured ones on average, and anion vacancies' 0.5 eV; those tests had no larger supercell and no relaxation in the hybrid. This method failed a later check on impurities of many sorts, though it would have passed without the cases in Ge. It missed 11 of 52 measured levels, and we allowed at most a fifth. With each missed one put at a band edge, it was off by 17% of the gap on average, and a guess of mid-gap by 24%. That leaves out 54 more, which it hadn't settled or hadn't been run for. Of the 33 in hosts other than Ge it missed 2, and was off by 9%, against that guess's 24%."}, "notes": ["Only its likeliest places were calculated, so a lower one may have been missed. Only the nearest neighbours are listed, so longer bonds may be left out.", "The remaining notes are on the crystal's structure and ground state.", "The gap in r²SCAN is typically 20 to 30% too narrow, by our tests."], "caution": "Some of these results are doubtful; see the notes after them.", "structure": {"cell": {"a": 9.836}, "sites": [["Sc", "8a", 0, 0, 0], ["Sc", "24d", 0.2859, 0, 0.25], ["O", "48e", 0.0955, 0.1415, 0.6312]], "relaxed_in": "r²SCAN", "starting_structure": "a measured one from the Crystallography Open Database"}, "values": {"host_band_gap_eV": 5.72, "stable_charges": [1, 0], "further_charges_may_be_stable": true, "transition_levels": [{"charges": "+1/0", "above_valence_band_eV": 5.11, "below_conduction_band_eV": 0.61}], "capture_of_a_carrier": {"charge_before": 0, "captures": "hole", "zero_phonon_line_eV": 5.11, "relaxation_energy_eV": 1.1, "mean_phonon_energy_meV": 61, "huang_rhys_factor": 18.1, "classical_barrier_to_nonradiative_capture_eV": 3.64, "emission_peak_if_radiative_eV": 4.01, "emission_width_at_300_K_eV": 0.67}}, "ground_state": {"method": "r²SCAN", "program": "our DFT code", "energy_above_hull_meV_per_atom": 0, "magnetic_order": "none"}, "notes_on_the_results": {"notes": ["Charges from +1 to −3 were calculated, in a supercell of 80 atoms whose images lie 9.8 Å apart. There, at one mean-value k-point, away from Γ, VASP relaxed 13 defect structures with PBEsol, and then, with r²SCAN, the best at each charge that the defect held. A relaxation stops, often at its first step in the second functional, once it is predicted to gain under 4 meV more in the first or 8 meV in the second, and that gain is counted. One that runs out of steps may have up to 50 meV left. The size correction (after Kumagai and Oba) uses a static permittivity of 15.6.", "VASP then relaxed the perfect cell and five of the defect's structures in HSE06, on the same lattice. The perfect cell's atoms moved by up to 0.01 Å, which gained 0.01 eV, and the defect's structures were given the same moves beforehand. The valence-band top is the perfect cell's highest level, moved by r²SCAN's step from its k-point to the true top. The gap of 5.72 eV is HSE06's by our DFT code on r²SCAN's structure, plus the 0.02 eV by which relaxing widened it at the cell's k-point.", "The study in r²SCAN has these doubts. A charge more negative than 0 would be unusual for this defect, and isn't counted. Whether a charge more negative than 0 is stable isn't known, since that turns on an energy that this method can't give. The hybrid started only from its structures, so a level beside a charge of −1 isn't settled here either.", "With r²SCAN, VASP also relaxed the states that are stable or nearly so in a larger supercell, of 160 atoms whose images lie 13.9 Å apart, and corrected them likewise. That changed their energies by −0.01 eV at +1, +0.03 eV at 0, +0.10 eV at −1 and +0.04 eV at −2. HSE06 wasn't run in that cell, and its energies at those charges are given the same changes.", "As the Fermi level rises through the gap, the defect's charge seems to go from +1 to 0, then −1. (+1/0) lies 5.11 eV above the valence-band top and 0.61 eV below the conduction-band bottom. (0/−1) isn't settled, and came out 5.31 eV above the valence-band top and 0.41 eV below the conduction-band bottom.", "Counting from the valence-band top, the study from r²SCAN's energies, in HSE06's gap of 5.70 eV on r²SCAN's structure, has (+1/0) at 4.92 eV; (0/−1) at 5.16 eV. Not all of that study's levels are settled.", "At a charge of +1, it has 6 O at 2.21 to 2.25 Å and 4 Sc at 2.49 Å. At a charge of 0, with one unpaired electron and 51% of the atoms' spin on one Sc, it has 6 O at 2.19 to 2.29 Å and 4 Sc at 2.54 Å. At a charge of −1, it has 6 O at 2.19 to 2.30 Å and 4 Sc at 2.56 Å.", "The defect's own relaxation in HSE06 gained 0.01 eV at +1, 0.03 eV at 0, 0.02 eV at −1 and 0.01 eV at −2.", "At a charge of 0 the defect can capture a hole from the valence-band top, which frees 5.11 eV. The atoms then move, by 2.2 amu^½ Å in mass-weighted distance, and give 1.10 eV to phonons, so the emission peaks at 4.01 eV. Of that relaxation, 0.23 eV is the correction for the cell's size, mostly for the ions' polarisation beyond it. The motion and its forces are only those within the cell. By the forces that set off that motion, the phonons' mean energy is 61 meV, and so the Huang–Rhys factor is 18. That makes the band 0.61 eV wide at half its height in the cold, and 0.67 eV at 300 K. The two states' parabolas cross 3.6 eV up, which is the classical barrier to capture without light. Any error in HSE06's gap passes into these energies. Stiff modes rule the phonons' mean energy, so the Huang–Rhys factor is a lower bound. In our one test, HSE06 put the emission of C in GaN 0.6 eV too low.", "At a charge of −1 the defect has more electrons than its kind usually holds. The extra electrons may be trapped on the host's atoms beside it, and no run shows whether they would be lower if trapped far away.", "HSE06 often makes so wide a gap too narrow, by a few tenths of an eV or, in the widest, by over 2 eV, so levels may lie further from one edge or both than is given, and one just inside the true gap may be missed.", "The functionals r²SCAN, HSE06 and DD-RSH-CAM agree that this defect can turn positive (a donor level), and that it is stable at a charge of +1 and 0. A level counts here however deep it is, and needn't dope the crystal. Further charges may be stable in each. The one level that can be compared is (+1/0): r²SCAN, HSE06 and DD-RSH-CAM put it 86%, 89% and 84% of the way up their gaps, and differ by 5% of the gap. These results aren't independent: each hybrid starts from r²SCAN's structures and spins and tries no other charge, and r²SCAN takes HSE06's band edges.", "Across a series of dopants between the atoms in this crystal, r²SCAN, HSE06 and DD-RSH-CAM mostly agree on the trend of the levels that all three give as values. Among 12 dopants, 86 pairs of those levels have the same charges and lie at least 5% of the gap apart in some functional, and all three put 81 of these pairs in the same order. That leaves out any level that one of them doesn't settle, on which they may agree less. On whether a dopant can turn positive, negative, both or neither anywhere in the gap, they agree for 13 of the 13 whose stable charges all three give.", "The remaining notes are on the crystal's structure and ground state.", "Only estimates put some other structures of this formula higher, so one may still be lower. They rest partly on a stored DFT result in ABINIT's r²SCAN, shifted by a fit to the scale of our DFT code's r²SCAN, and partly on a structure that a learned potential relaxed, and DFT didn't."]}, "run_times": {"this_property": ["Our DFT code, r²SCAN single point (40 atoms, 3×3×3 k-mesh): 9 s on 4 vCPUs (AMD EPYC).", "Our DFT code, HSE06 single point with band energies (40 atoms, 3×3×3 k-mesh, bands at 3 k-points): 2.1 min on 16 vCPUs (AMD EPYC).", "Our DFT code, r²SCAN single point with band energies (40 atoms, 4×4×4 k-mesh, bands at 4 k-points): 6 s on 16 vCPUs (AMD EPYC).", "Our DFT code, r²SCAN DFPT Γ-point phonons, permittivity and Born charges with their ground state (40 atoms, 3×3×3 k-mesh, further k-points of its own for the field's response): 77 s on 16 vCPUs (AMD EPYC).", "pydefect, finite-size charge corrections, 29 runs: 2 to 3 s each on 4 vCPUs, summing to 75 s.", "Its runs, timed or not, include those on the perfect crystal, and the semilocal search for the defect's structures."]}}